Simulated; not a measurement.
{"formula": "BaPt2Si4", "space_group": "I4/mmm", "property": "orbital make-up of the electronic states", "method": {"name": "r²SCAN, with Löwdin's projections of the states", "program": "our DFT code", "known_error": "In our tests on 61 crystals, our DFT code and VASP agreed within 0.05 eV on a centre and 1 point on a share nine times in ten, but another choice of orbitals often changes a share by 10 to 60% of itself, and typically moves a centre by 0.1 eV, or by 0.3 for an early metal's d and 0.7 for a metal's p."}, "notes": ["Our DFT code projects the states on free atoms' orbitals, made orthogonal by Löwdin's method, and our own script averages over energy, so counts and shares are approximate.", "A shell's centre is the mean energy of the middle 80% of its filled states, over all its element's atoms, and its marks are the means around their 10% and 90% points. Its count includes its share of the bonds, so a formally empty shell has one too.", "Energies are from the Fermi level, and states are counted down to −12 eV, or −17 for Ba 5p and Si 3p. A shell may have gaps between its marks, so its centre is a mean and needn't be a level. Weight in a distant band can pull a mark far out, and the centre too.", "Densities of states are of both spins, and are converged to about 5%, except beside narrow peaks and in dips. Those at the Fermi level are averaged over about 0.1 eV, so beside a steep edge they take in its tail.", "The rest of the states lies in shells that aren't named, such as most elements' outer s, or in no orbital, as between the atoms. Most metals' empty p shells aren't projected on, so their neighbours' counts and shares take in part of that weight.", "The empty d shell of Ba is projected on for the shares, and not for the counts.", "The d shell of Ba is wide enough to take in part of the neighbours' states, so its weight at the Fermi level can be too high.", "These states are calculated without spin–orbit coupling, which would split Ba 5p and Pt 5d."], "structure": {"cell": {"a": 6.894, "c": 6.286}, "sites": [["Ba", "2a", 0, 0, 0], ["Pt", "4d", 0, 0.5, 0.25], ["Si", "8j", 0.2547, 0.5, 0]], "relaxed_in": "r²SCAN", "starting_structure": "a calculated one from the Alexandria database"}, "values": {"filled_shells": {"Ba 5p": {"electrons_per_atom": 6.0, "centre_eV": -13.53, "lower_mark_eV": -13.7, "upper_mark_eV": -12.8}, "Pt 5d": {"electrons_per_atom": 9.0, "centre_eV": -4.18, "lower_mark_eV": -6.2, "upper_mark_eV": -2.1}, "Si 3p": {"electrons_per_atom": 2.9, "centre_eV": -3.63, "lower_mark_eV": -8.0, "upper_mark_eV": -0.6}}, "states_at_the_fermi_level_per_eV_per_atom": 0.47, "mean_states_per_eV_per_atom_in_ranges_from_the_fermi_level": {"−1.5 to 0 eV": 0.49, "−0.3 to 0 eV": 0.54, "0 to 0.3 eV": 0.37, "0 to 1.5 eV": 0.36}, "shares_at_the_fermi_level_percent": {"Si 3p": 49, "Pt 5d": 19, "Ba 5d": 13, "the rest": 19}, "states_at_the_fermi_level_per_eV_per_atom_of_its_element": {"Ba 5d": 0.41, "Pt 5d": 0.31, "Si 3p": 0.41}}, "ground_state": {"method": "r²SCAN", "program": "our DFT code", "energy_above_hull_meV_per_atom": 101, "magnetic_order": "none"}, "notes_on_the_results": {"notes": ["Within 1.5 eV of the Fermi level the density of states, per eV and atom and averaged over about 0.1 eV, is highest (0.66) at −1.40 eV. It stays above half of that from −1.68 to +0.68 eV, which reaches beyond those 1.5 eV. Within 1.5 eV of the Fermi level it is lowest (0.27) at +0.80 eV."]}, "run_times": {"this_property": ["Our DFT code, r²SCAN single point with density of states, 2 runs (7 atoms, 8×8×8 k-mesh, 14×14×14 k-mesh for the density of states): 12 to 17 s each on 16 vCPUs.", "Of these, the runs added for the analysis of the shells (methods run: r²SCAN) used 3.2 vCPU-minutes.", "Of these, the runs added for the analysis of the Fermi level (methods run: r²SCAN) used 4.5 vCPU-minutes.", "A calculation may also rest on runs that weren't added for it."]}}